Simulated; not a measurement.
{"formula": "La3NbO7", "space_group": "Cmcm", "property": "quasiparticle band gap", "method": {"name": "G₀W₀ from r²SCAN, without phonons or spin–orbit coupling, but for the values that name the coupling", "program": "dft", "known_error": "In our tests on 47 oxides of early transition metals, G₀W₀ from r²SCAN was nearly always too wide: by 0.3 eV on average against ten band gaps, and by 1.2 against 37 edges of absorption. With Ti, V or Cr that is probably partly because our basis is incomplete."}, "notes": ["r²SCAN puts the empty f levels of La among the d levels and mixes the two, which GW on fixed orbitals can't undo. Where those states form the conduction bottom, the gap can come out too wide. In our tests on eleven such crystals, a start from HSE06 gave from 0.7 eV less to 0.5 more than one from r²SCAN, and 0.2 less in the median, where in other wide gaps it gives 0.2 to 0.5 more.", "For the gap with spin–orbit coupling, each band edge is moved as the coupling moves it in r²SCAN.", "Excitons absorb light below this gap: by some tens of meV in a covalent semiconductor, by up to several tenths of an eV in an oxide, and by 1 to 4 eV where molecular ions or separate groups, such as NO₂⁻ or VO₄³⁻, hold them.", "The DFT code gives the quasiparticle levels, and our own scripts extrapolate them in plane waves and k-points and interpolate them onto a denser mesh of k-points.", "Coordinates of k are in the reciprocal axes of the conventional cell.", "The remaining notes are on the crystal's structure and ground state.", "A measured crystal that otherwise matches it is reported with a distortion to a lower symmetry, which the calculated one lacks."], "caution": "Some of these results are doubtful; see the notes after them.", "values": {"band_gap_eV": 4.86, "gap_type": "indirect", "valence_top_at": "zone-boundary point k = (1, 0, 0)", "conduction_bottom_at": "zone-boundary point k = (0.5, 0.5, 0)", "least_direct_gap_eV": 4.95, "least_direct_gap_at": "zone-boundary point k = (1, 0, 0)", "numerical_error_eV": 0.07, "quasiparticle_weight_at_valence_top": 0.76, "quasiparticle_weight_at_conduction_bottom": 0.79, "gap_between_the_same_states_in_r²SCAN_eV": 3.36, "gap_between_the_same_states_with_bare_exchange_eV": 13.5, "band_gap_with_spin_orbit_eV": 4.85, "least_direct_gap_with_spin_orbit_eV": 4.94}, "measured": ["Measured on La3NbO7 (phase not stated): band gap 3.9 eV (powder)."], "structure": {"cell": {"a": 11.195, "b": 7.56, "c": 7.785}, "sites": [["La", "4a", 0, 0, 0], ["La", "8g", 0.2258, 0.3004, 0.25], ["Nb", "4b", 0, 0.5, 0], ["O", "4c", 0, 0.4352, 0.25], ["O", "8g", 0.13, 0.0254, 0.25], ["O", "16h", 0.1244, 0.3148, 0.5339]], "relaxed_in": "r²SCAN", "starting_structure": "a calculated one from the Materials Project"}, "ground_state": {"method": "r²SCAN", "program": "dft", "energy_above_hull_meV_per_atom": 0, "band_gap_eV": 3.34, "magnetic_order": "none"}, "notes_on_the_results": {"notes": ["In r²SCAN the conduction-band bottom is at Γ, where G₀W₀'s band is too near its own bottom to tell which is lower.", "On 27 k-points, with the screening and the empty bands cut off at 100 eV, G₀W₀'s gap is an unconverged 4.64 eV. Extrapolating the mesh, from 8 and 27 points, changes that by +0.02 eV. Extrapolating the basis, by runs with harder PAW files and cutoffs of up to 260 eV on a coarser mesh, and by a remainder that is fitted to higher cutoffs in small cells, changes it by +0.19 eV. An edge lies between the mesh's points, where the correction is interpolated. The numerical error is about ±0.07 eV, mostly from the basis.", "Spin–orbit coupling changes r²SCAN's gap by under 0.02 eV."]}, "run_times": {"this_property": ["G₀W₀@r²SCAN quasiparticle energies with their ground state, 4 runs (22 atoms): from 21 s (2 k-points, 836 bands, 100 eV screening cutoff) to 96 s (2 k-points, 1,673 bands, 165 eV screening cutoff) on 4 vCPUs (AMD EPYC), summing to 4.2 min.", "G₀W₀@r²SCAN quasiparticle energies with their ground state, 2 runs (22 atoms): 47 s (3×3×3 k-mesh, 836 bands, 100 eV screening cutoff) and 1.7 min (2 k-points, 3,224 bands, 260 eV screening cutoff) on 16 vCPUs (AMD EPYC).", "r²SCAN single point with band energies (22 atoms, 36 k-points, bands at 7 k-points): 15 s on 4 vCPUs (AMD EPYC).", "r²SCAN+SOC single point with band energies (22 atoms, 36 k-points, with a search for the band edges over many further k-points): 30 s on 16 vCPUs (AMD EPYC).", "Together these used 66 vCPU-minutes."]}}